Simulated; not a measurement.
{"formula": "KMnSn3O8", "space_group": "Cm", "property": "band gap", "method": {"name": "HSE06, without phonons or spin–orbit coupling, but for the values that name the coupling", "program": "dft", "known_error": "In our tests on 44 magnetic insulators of 3d metals, HSE06 missed the measured gap, mostly an edge of absorption, by 0.7 eV on average, and was usually too wide."}, "notes": ["The least direct gap is taken within one spin.", "HSE06 can hold up moments and open a false gap in a compound that is really a metal, as many with one d electron or a mixed valence are.", "That is with the moments along c, and is only an estimate, since a magnet's band edges may be other states in the two methods.", "Coordinates of k are in the reciprocal axes of the conventional cell.", "The remaining notes are on the crystal's structure and ground state.", "r²SCAN+U can choose the wrong magnetic order, or give one to a crystal that really has none."], "caution": "The crystal's structure or ground state is in some doubt; see the notes after the results.", "values": {"band_gap_eV": 1.53, "gap_type": "indirect, but nearly direct", "valence_top_at": "Γ", "conduction_bottom_at": "zone-boundary point k = (1, 0, 0)", "least_direct_gap_eV": 1.55, "least_direct_gap_at": "zone-boundary point k = (1, 0, 0)", "band_gap_with_spin_orbit_eV": 1.53, "sizes_of_the_largest_moments_within_atomic_spheres_μB": {"Mn": 3.32}}, "structure": {"cell": {"a": 14.482, "b": 3.209, "c": 10.243, "beta": 134.04}, "sites": [["K", "2a", 0, 0, 0], ["Mn", "2a", 0.3189, 0, 0.1718], ["Sn", "2a", 0.1287, 0, 0.4683], ["Sn", "2a", 0.6564, 0, 0.8202], ["Sn", "2a", 0.8348, 0, 0.4954], ["O", "2a", 0.0288, 0, 0.6941], ["O", "2a", 0.2883, 0, 0.9541], ["O", "2a", 0.323, 0, 0.3609], ["O", "2a", 0.3288, 0, 0.6252], ["O", "2a", 0.6382, 0, 0.3401], ["O", "2a", 0.6585, 0, 0.6233], ["O", "2a", 0.6814, 0, 0.0389], ["O", "2a", 0.9406, 0, 0.2821]], "relaxed_in": "r²SCAN+U (U = 1.7 eV on Mn)", "starting_structure": "a calculated one from the Materials Project"}, "ground_state": {"method": "r²SCAN+U", "program": "dft", "energy_above_hull_meV_per_atom": 27, "band_gap_eV": 0.18, "band_gap_with_spin_orbit_eV": 0.18, "magnetic_order": "ferromagnetic", "kind_of_order_is_decided_in_this_method": false}, "notes_on_the_results": {"notes": ["Both edges belong to the majority spin.", "Spin–orbit coupling doesn't change the gap in r²SCAN+U on this structure, and so is taken not to change HSE06's.", "The coupling changes the ground state's gap by at most a third, and on average narrows its direct gaps by under a third of the least one, so the bands are taken not to be inverted by it.", "The remaining notes are on the crystal's structure and ground state.", "Another structure of this formula, one from the Materials Project in space group P1, lies 14 meV per atom below the crystal.", "The magnetic order is undecided, since the lowest states are too close to rank with confidence.", "The gap depends on the order: in r²SCAN+U and on the same k-points, another state, with opposed spins and no net moment, has a gap that is 0.13 eV wider."]}, "run_times": {"this_property": ["HSE06 single point with band energies, 2 runs (13 atoms, 48 k-points, spin-polarised): 20 s (bands at 2 k-points) and 22 s (bands at 5 k-points) on 16 vCPUs (AMD EPYC)."]}}